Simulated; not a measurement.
{"formula": "V2MoCo9", "space_group": "P4/mmm", "property": "magnetocrystalline anisotropy and orbital moments", "method": {"name": "r²SCAN with spin–orbit coupling, in the projected form, by second variation, summed by tetrahedra, without the spins' canting", "program": "dft", "known_error": "On 20 ferromagnetic metals in our tests, given their measured structures and orders, it had the measured easy direction for 16 and the anisotropy constant within a factor of two for 10, but another order can reverse its sign. r²SCAN has no unique form for spins that can tilt. On 60 random magnets with small cells, in the DFT code but with smearing, older PAW data and coarser k-meshes, the spin–orbit part in its multicollinear form, which we trust less, differed from the projected form's by a median of 21%, and had the other sign for 6."}, "notes": ["In the calculated order, spins are opposed in all of the Co2–V pairs at 2.48 Å and in all of the Co4–V pairs at 2.48 Å. An element's sites are numbered as they come in the structure. The real crystal's pattern can be another.", "The anisotropy is for 0 K, and includes the dipolar energy. We haven't tested the orbital moments against measurements.", "The remaining notes are on the crystal's structure and ground state.", "r²SCAN puts the magnetic metals Cr, Fe and Co too low in energy beside many of their compounds, so one that has been made can seem unstable, most of all where that element is among its competing phases.", "r²SCAN can give a metal moments that are too large, or that the real one lacks, and can choose the wrong order."], "caution": "The crystal's structure or ground state is in some doubt; see the notes after the results.", "values": {"anisotropy_constant_MJ_per_m3": -0.28, "anisotropy_energy_meV_per_magnetic_atom": -0.021, "easy_plane_at_right_angles_to": "c", "direction_is_clear_of_the_k_point_error": true, "field_that_turns_it_out_of_the_plane_T": 1.7, "spin_magnetisation_T": 0.41, "orbital_moments_μB": {"spins along c": {"V": -0.014, "Mo": 0.003, "Co1": 0.015, "Co2": 0.044, "Co3": 0.045, "Co4": 0.03}, "spins along a": {"V": -0.013, "Mo": -0.001, "Co1": 0.018, "Co2": 0.05, "Co3": 0.053, "Co4": 0.03}}}, "structure": {"cell": {"a": 3.537, "c": 10.522}, "sites": [["V", "2g", 0, 0, 0.3349], ["Mo", "1a", 0, 0, 0], ["Co", "1c", 0.5, 0.5, 0], ["Co", "2e", 0, 0.5, 0.5], ["Co", "2h", 0.5, 0.5, 0.3354], ["Co", "4i", 0, 0.5, 0.1699]], "relaxed_in": "r²SCAN", "starting_structure": "a calculated one from the Alexandria database"}, "ground_state": {"method": "r²SCAN", "program": "dft", "energy_above_hull_meV_per_atom": 98, "magnetic_order": "ferrimagnetic"}, "notes_on_the_results": {"notes": ["Spin–orbit coupling is added to the collinear state by second variation. In r²SCAN the spin moments within atomic spheres are V −1.03, Mo −0.34, Co1 0.54, Co2 1.13, Co3 1.15, Co4 0.78 μB. The magnetic atoms are taken to be those of V, Co1, Co2, Co3 and Co4.", "The spins lie in the plane at right angles to c. Along c they cost 0.0212 meV per magnetic atom more, so K = −0.283 MJ/m³, to within about 0.006 from the k-points and how they are summed.", "In meV per magnetic atom, the energy along a less that along c is made of −0.0222 from spin–orbit coupling in second variation with smearing, +0.0005 from removing the smearing and +0.0006 from the dipolar fields between the atoms (without a sample's shape). Half the change in each element's spin–orbit energy is V −0.0008, Mo −0.0015, Co −0.0195. That splits what two elements cause together equally between them, and would add up to the first part if second order were exact.", "Orbital moments are means over a site's atoms, projected on orthogonalised (Löwdin) atomic orbitals, in second variation, and positive where parallel to the atom's spin.", "As a magnet it has no easy axis, and so no magnetic hardness.", "The dipolar part is summed over the spin density of the run without spin–orbit coupling. It leaves out each atom's field on itself, taking an atom to be all the points that lie nearest to it.", "In its projected form, r²SCAN sees the spin density only along the direction that is being tested, so a tilt of the spins away from that direction has no exchange field. Symmetry lets the spins cant when they lie along some of these directions. The projected form leaves out the energy of that canting, which can exceed the whole anisotropy, and reverse its sign.", "The finest k-mesh has 2,304 points. The directions' energies are summed on it by tetrahedra, which have no smearing but converge more slowly with the k-mesh. The density, the spin and orbital moments and the elements' shares have a Gaussian smearing of 0.1 eV. The PAW data and the cutoff, of 561 eV, are the defaults of the DFT code.", "The remaining notes are on the crystal's structure and ground state.", "Another structure of this formula, one from the Materials Project in space group R3m, lies 18 meV per atom below the crystal."]}, "run_times": {"this_property": ["r²SCAN single point (12 atoms, 288 k-points, spin-polarised): 30 s on 4 vCPUs (Intel Xeon).", "NumPy and SciPy, dipolar sum over the spin density: 6 s on 4 vCPUs (Intel Xeon).", "r²SCAN single point with force-theorem magnetic anisotropy, continued from the converged state (12 atoms, 288 k-points, 2,304-point k-mesh for the non-self-consistent bands, spin-polarised): 5.3 min on 4 vCPUs (Intel Xeon).", "Together these used 24 vCPU-minutes."]}}